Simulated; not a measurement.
{"formula": "Mg2NbIr5B2", "space_group": "P4/mbm", "property": "relaxed structure and formation energy", "method": {"name": "r²SCAN", "program": "our DFT code", "known_error": "On alloys and other crystals with few anions or none in our tests, it missed measured formation enthalpies by 0.05 eV per atom and volumes by 1.5% on average. Its competing phases and elements may have used any of our builds. Put on one zero, their energies agreed within 0.13 meV per atom in nine of ten, but about one magnetic run in fifty ended in another state."}, "notes": ["A learned potential took the relaxation's first steps, and DFT finished it. No distortion of lower symmetry was looked for, except any that an order of spins or orbitals brings, so the crystal may be unstable against one.", "The values with spin–orbit coupling rest on a further run, with no atom moved. All the others leave it out. In our tests on six compounds, our DFT code and VASP differed by 0.01 eV per atom on average in the coupling's effect on the formation energy.", "The hull is built from a list of measured and predicted phases of these elements, in the same method. Most of those were relaxed by a learned potential and then loosely by DFT, which in a few left the potential's cell as it was.", "In our tests the cohesive energies of 22 transition metals missed by 0.4 eV per atom on average, and a compound carries its elements' errors in proportion.", "The states at the Fermi level are averaged over about 0.1 eV.", "A label such as Ir1 counts that element's sites, in the structure's order.", "Our list of phases has no other structure of this formula, so none was compared."], "values": {"formation_energy_eV_per_atom": -0.543, "energy_above_hull_meV_per_atom": 62, "cohesive_energy_eV_per_atom": 6.33, "band_gap_eV": 0.0, "states_at_fermi_level_per_eV_per_atom": 0.28, "unenhanced_sommerfeld_coefficient_mJ_per_K2_per_mol_of_atoms": 0.67, "density_g_per_cm3": 13.73, "volume_Å3_per_atom": 13.6, "magnetic_order": "none", "formation_energy_with_spin_orbit_eV_per_atom": -0.526, "band_gap_with_spin_orbit_eV": 0.0, "states_at_fermi_level_with_spin_orbit_per_eV_per_atom": 0.29, "dimensions_of_bonding": 3, "is_polar": false, "nearest_neighbours_Å": {"Ir–B": 2.17, "Nb–Ir": 2.67, "Mg–B": 2.73}, "neighbours": {"Mg": "3 B (1 at 2.73 and 2 at 2.91 Å), 10 Ir (2 at 2.82, 4 at 2.85 and 4 at 2.97 Å) and 2 Mg at 2.96 Å", "Nb": "8 Ir at 2.67 Å and 2 Nb at 2.96 Å", "Ir1": "4 B at 2.21 Å, 6 Ir (4 at 2.76 and 2 at 2.96 Å) and 4 Mg at 2.82 Å", "Ir2": "2 B at 2.17 Å (86° apart), 2 Nb at 2.67 Å, 4 Ir (1 at 2.76, 1 at 2.82 and 2 at 2.96 Å) and 4 Mg (2 at 2.85 and 2 at 2.97 Å)", "B": "6 Ir (4 at 2.17 and 2 at 2.21 Å) and 3 Mg (1 at 2.73 and 2 at 2.91 Å)"}, "shortest_distances_of_other_pairs_Å": {"Mg–Nb": 3.53}, "lowest_mixture_of_other_formulas": [{"formula": "Mg2Ir2B", "space_group": "Immm", "share_of_atoms": 0.339, "formation_energy_eV_per_atom": -0.568, "structure_is_by_analogy": true}, {"formula": "NbIr3", "space_group": "P6_3/mmc", "share_of_atoms": 0.323, "formation_energy_eV_per_atom": -0.687, "structure_is_by_analogy": true}, {"formula": "Mg10Ir19B16", "space_group": "I-43m", "share_of_atoms": 0.29, "formation_energy_eV_per_atom": -0.521, "structure_is_from": "the Materials Project"}, {"formula": "Nb2B3", "space_group": "Cmcm", "share_of_atoms": 0.048, "formation_energy_eV_per_atom": -0.819, "structure_is_from": "the Materials Project"}], "energy_above_that_mixture_meV_per_atom": 62}, "structure": {"cell": {"a": 9.585, "c": 2.96}, "sites": [["Mg", "4g", 0.1774, 0.6774, 0], ["Nb", "2a", 0, 0, 0], ["Ir", "2c", 0, 0.5, 0.5], ["Ir", "8j", 0.0716, 0.2205, 0.5], ["B", "4g", 0.3792, 0.8792, 0]], "relaxed_in": "r²SCAN", "before_relaxation": {"source": "a calculated one from the Alexandria database", "space_group": "P4/mbm", "cell": {"a": 9.711, "c": 2.955}, "sites": [["Mg", "4g", 0.1776, 0.6776, 0], ["Nb", "2a", 0, 0, 0], ["Ir", "2c", 0, 0.5, 0.5], ["Ir", "8j", 0.0715, 0.2215, 0.5], ["B", "4g", 0.3795, 0.8795, 0]]}}, "notes_on_the_results": {"notes": ["The formation energy is relative to hcp Mg, bcc Nb, fcc Ir and α-rhombohedral B.", "The NbIr₃ in the mixture lies 9 meV per atom below a measured form, which is in space group Pm-3m (COD 1538111).", "No lower state came from starting with parallel or opposed spins.", "Its electrons could fill whole bands, but these overlap the next by at least 1.06 eV."]}, "run_times": {"relaxation_and_ground_state": ["The learned potential PET-MAD, first guess at the structure, which DFT may not use (20 atoms): 10 s on 4 vCPUs (Intel Xeon).", "Our DFT code, r²SCAN single point, 6 runs (20 atoms): from 20 s (144 k-points, light settings) to 40 s (112 k-points, spin-polarised, light settings) on 4 vCPUs, summing to 2.7 min.", "Our DFT code, r²SCAN single point, 5 runs: from 8 s (20 atoms, 112 k-points, spin-polarised, light settings) to 1.9 min (40 atoms, 72 k-points, spin-polarised, light settings) on 16 vCPUs, summing to 3.5 min.", "Our DFT code, r²SCAN relaxation (20 atoms, 144 k-points, 5 steps): 23 s on 16 vCPUs (Intel Xeon).", "Our DFT code, r²SCAN single point with band energies (20 atoms, 144 k-points, bands at 114 k-points): 27 s on 16 vCPUs (Intel Xeon).", "Our DFT code, r²SCAN single point with density of states (20 atoms, 90 k-points, 720-point k-mesh for the density of states): 19 s on 16 vCPUs (Intel Xeon).", "Our DFT code, r²SCAN+SOC single point with density of states (20 atoms, 90 k-points, 720-point k-mesh for the density of states): 57 s on 16 vCPUs (Intel Xeon).", "Together these used 1.7 vCPU-hours."]}}